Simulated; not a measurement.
{"formula": "UAs2", "space_group": "P4/nmm", "property": "relaxed structure and ground state", "method": {"name": "RPBE", "program": "dft", "in_general": "The crystal is relaxed with density functional theory in a plane-wave PAW code, using RPBE, a GGA functional, with spin. DFT starts from a learned potential's guess (PET-MAD or PET-OMat) where that lies near the starting structure, and from the starting structure too where the guess goes far. A few collinear magnetic orders are tried wherever a moment survives, and the relaxation keeps the starting symmetry unless such an order lowers it. All this is at 0 K, for perfectly ordered crystals, without zero-point energy, spin–orbit coupling, a Hubbard U or long-range dispersion forces.", "caveats": ["The moments on uranium are the spins alone, without the orbital moment, which opposes the spin and is usually as large or larger. The real moments on uranium, and their order, may be quite different, and in many such metals they vanish.", "Spin–orbit coupling, which is left out, splits the 5f bands of uranium, and DFT can miss strong correlation in them, so the real states at the Fermi level may be quite different."]}, "notes": ["The moments on uranium are the spins alone, without the orbital moment, which opposes the spin and is usually as large or larger. The real moments on uranium, and their order, may be quite different, and in many such metals they vanish.", "Uranium has no stable isotope, so this crystal is radioactive."], "structure": {"origin_choice": 2, "cell": {"a": 3.995, "c": 8.156}, "sites": [["U", "2c", 0.25, 0.25, 0.284], ["As", "2a", 0.75, 0.25, 0], ["As", "2c", 0.25, 0.25, 0.6432]], "relaxed_in": "RPBE", "starting_structure": "a measured one from the Crystallography Open Database", "before_relaxation": {"space_group": "P4/nmm", "origin_choice": 2, "cell": {"a": 3.954, "c": 8.116}, "sites": [["U", "2c", 0.25, 0.25, 0.2827], ["As", "2a", 0.75, 0.25, 0], ["As", "2c", 0.25, 0.25, 0.641]]}}, "values": {"volume_Å3_per_atom": 21.69, "density_g_per_cm3": 9.9, "formation_energy_eV_per_atom": -0.617, "band_gap_eV": 0.0, "magnetic_order": "antiferromagnetic", "net_spin_moment_μB_per_formula_unit": 0.0, "largest_atomic_spin_moment_μB": 1.56}, "measured": ["Measured at an unlisted temperature: a = 3.954 Å and c = 8.116 Å (Journal de Physique (Paris) 26, 561, 1965; COD 1541347). The relaxed volume is 2.6% larger. In the measured cell, the relaxed fractional coordinates put every atom within 0.02 Å of its measured place."], "notes_on_the_results": {"notes": ["Relaxed UAs₂: space group P4/nmm, 6 atoms in the primitive cell, 21.69 Å³ per atom, 9.90 g/cm³", "Neighbours: U has 9 As (4 at 2.89, 1 at 2.93 and 4 at 3.06 Å). As1 has 4 As at 2.82 Å and 4 U at 3.06 Å. As2 has 5 U (4 at 2.89 and 1 at 2.93 Å). The shortest U–U distance is 3.99 Å.", "Formation energy: −0.617 eV per atom, from α-U (space group Cmcm) and grey As (space group R-3m).", "Magnetism: antiferromagnetic, with no net moment. Spins are parallel out to 4.52 Å, and opposed in all of the U–U pairs at 5.43 Å and in none at 5.65 Å. The spins form (001) layers 3.5 to 4.6 Å apart, two up and two down. The moments within atomic spheres, whose radii are about 0.4 of each atom's shortest bond and so grow with it, are U ±1.56, As2 ±0.10 μB.", "This is the lowest state found from seven collinear starts. On the structure relaxed from parallel spins, rougher runs with fewer k-points give the states these energies in meV per U, by the share of U–U pairs that are opposed: this order (none at 3.99 Å, none at 4.52 Å and all at 5.44 Å), −2.0; parallel, 0; none at 3.99 Å, all at 4.52 Å and all at 5.44 Å, +6.8; none at 3.99 Å, all at 4.52 Å and none at 5.44 Å, +8.1; all at 3.99 Å, half at 4.52 Å and half at 5.44 Å, +39. With each relaxed and with the full k-points, this state lies 5.7 meV per U below parallel spins. The list leaves out further states, from +36 up.", "Band gap (RPBE): none, so it is a metal. The density of states at the Fermi level, averaged over about 0.1 eV, is 1.73 per eV per atom. Spin–orbit coupling, which is left out, splits the 5f bands of uranium, and DFT can miss strong correlation in them, so the real states at the Fermi level may be quite different."]}, "run_times": {"this_calculation": ["RPBE single point, 12 runs: from 3 s (6 atoms, 294 k-points, light settings) to 44 s (12 atoms, 150 k-points, spin-polarised, light settings) on 4 vCPUs (AMD EPYC), summing to 4.3 min.", "RPBE single point (12 atoms, 192 k-points, spin-polarised, light settings): 35 s on 16 vCPUs (Intel Xeon).", "RPBE relaxation (6 atoms, 294 k-points, spin-polarised, 6 steps): 44 s on 4 vCPUs (AMD EPYC).", "RPBE relaxation, 3 runs (spin-polarised, 5 steps): from 29 s (12 atoms, 196 k-points) to 92 s (12 atoms, 160 k-points) on 16 vCPUs, summing to 2.6 min.", "RPBE single point with band energies (12 atoms, 324 k-points, bands at 111 k-points, spin-polarised): 38 s on 16 vCPUs (Intel Xeon).", "Together these used 81 vCPU-minutes."]}}